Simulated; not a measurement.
{"formula": "Ba4SrMg5", "space_group": "P4/mmm", "property": "relaxed structure and formation energy", "method": {"name": "r²SCAN", "program": "dft", "known_error": "On alloys and other crystals with few anions or none in our tests, it missed measured formation enthalpies by 0.05 eV per atom and volumes by 1.5% on average. Its competing phases and elements may have used any of our builds. Put on one zero, their energies agreed within 0.13 meV per atom in nine of ten, but about one magnetic run in fifty ended in another state."}, "notes": ["A learned potential took the relaxation's first steps, and DFT finished it. No distortion of lower symmetry was looked for, except any that an order of spins or orbitals brings, so the crystal may be unstable against one.", "The hull is built from a list of measured and predicted phases of these elements, in the same method. Most of those were relaxed by a learned potential and then loosely by DFT, which in a few left the potential's cell as it was.", "The states at the Fermi level are averaged over about 0.1 eV.", "A label such as Ba1 counts that element's sites, in the structure's order.", "The formation energy is relative to bcc Ba, fcc Sr (ferromagnetic in r²SCAN, unlike the real metal; the moments lower that metal by about 8 meV per Sr atom) and hcp Mg.", "Our list of phases has no other structure of this formula, so none was compared."], "values": {"formation_energy_eV_per_atom": -0.05, "energy_above_hull_meV_per_atom": 31, "cohesive_energy_eV_per_atom": 1.9, "band_gap_eV": 0.0, "states_at_fermi_level_per_eV_per_atom": 0.77, "unenhanced_sommerfeld_coefficient_mJ_per_K2_per_mol_of_atoms": 1.83, "density_g_per_cm3": 3.07, "volume_Å3_per_atom": 40.96, "magnetic_order": "none", "dimensions_of_bonding": 3, "is_polar": false, "nearest_neighbours_Å": {"Sr–Mg": 3.63, "Ba–Mg": 3.78}, "neighbours": {"Ba1": "8 Mg (4 at 3.79 and 4 at 3.82 Å), 1 Sr at 4.22 Å and 5 Ba (4 at 4.34 and 1 at 4.44 Å)", "Ba2": "8 Mg (4 at 3.78 and 4 at 3.79 Å) and 6 Ba (4 at 4.34, 1 at 4.43 and 1 at 4.44 Å)", "Sr": "8 Mg at 3.63 Å and 2 Ba at 4.22 Å", "Mg1": "8 Ba at 3.78 Å", "Mg2": "4 Sr at 3.63 Å and 4 Ba at 3.82 Å", "Mg3": "8 Ba at 3.79 Å"}, "shortest_distances_of_other_pairs_Å": {"Mg–Mg": 3.9}, "lowest_mixture_of_other_formulas": [{"formula": "BaMg2", "space_group": "P6_3/mmc", "share_of_atoms": 0.55, "formation_energy_eV_per_atom": -0.097, "structure_is_from": "the Materials Project"}, {"formula": "Ba13Sr2", "space_group": "P-1", "share_of_atoms": 0.25, "formation_energy_eV_per_atom": -0.022, "structure_is_from": "Alexandria"}, {"formula": "SrMg2", "space_group": "P6_3/mmc", "share_of_atoms": 0.2, "formation_energy_eV_per_atom": -0.111, "structure_is_from": "the Materials Project"}], "energy_above_that_mixture_meV_per_atom": 31}, "structure": {"cell": {"a": 4.34, "c": 21.747}, "sites": [["Ba", "2g", 0, 0, 0.194], ["Ba", "2g", 0, 0, 0.3982], ["Sr", "1a", 0, 0, 0], ["Mg", "1d", 0.5, 0.5, 0.5], ["Mg", "2h", 0.5, 0.5, 0.0896], ["Mg", "2h", 0.5, 0.5, 0.2962]], "relaxed_in": "r²SCAN", "before_relaxation": {"source": "a calculated one from the Alexandria database", "space_group": "P4/mmm", "cell": {"a": 4.32, "c": 21.732}, "sites": [["Ba", "2g", 0, 0, 0.1935], ["Ba", "2g", 0, 0, 0.3982], ["Sr", "1a", 0, 0, 0], ["Mg", "1d", 0.5, 0.5, 0.5], ["Mg", "2h", 0.5, 0.5, 0.0906], ["Mg", "2h", 0.5, 0.5, 0.2956]]}}, "notes_on_the_results": {"notes": ["The relaxed crystal is itself among the listed phases, one from Alexandria.", "No lower state came from starting with parallel or opposed spins."]}, "run_times": {"relaxation_and_ground_state": ["The learned potential PET-MAD, first guess at the structure, which DFT may not use (10 atoms): 14 s on 4 vCPUs (AMD EPYC).", "r²SCAN single point, 10 runs (10 atoms): from 11 s (98 k-points, light settings) to 51 s (98 k-points, spin-polarised, light settings) on 4 vCPUs (AMD EPYC), summing to 4.3 min.", "r²SCAN single point, 2 runs (20 atoms, spin-polarised, light settings): 10 s (50 k-points) and 11 s (49 k-points) on 16 vCPUs (AMD EPYC).", "r²SCAN relaxation, 2 runs (10 atoms, 5 steps): 13 s (98 k-points) and 18 s (256 k-points) on 16 vCPUs (AMD EPYC).", "r²SCAN single point with band energies (10 atoms, 128 k-points, bands at 75 k-points): 11 s on 16 vCPUs (AMD EPYC).", "Together these used 35 vCPU-minutes."]}}